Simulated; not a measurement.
{"formula": "Rb2PbO2", "space_group": "P-1", "property": "band gap under pressure", "method": {"name": "r²SCAN+rVV10, from cells of slightly less and more volume with the shape and atoms relaxed, at 0 K", "program": "dft", "known_error": "In our tests of r²SCAN on nine mostly stiff crystals without moments, the gap's dE/d ln V was on average 1.0 eV from the measured one and its dE/dP 7 meV per GPa, though a soft crystal's error per GPa can be many times that."}, "notes": ["The slopes leave out spin–orbit coupling, which can change them.", "The remaining notes are on the crystal's structure and ground state.", "The gap in r²SCAN+rVV10 is typically 20 to 30% too narrow, by our tests."], "caution": "Some of these results are doubtful; see the notes after them.", "values": {"gap_slope_with_pressure_meV_per_GPa": 5.2, "gap_slope_with_log_volume_eV": -0.12, "least_direct_gap_slope_with_log_volume_eV": -0.12, "hydrostatic_bulk_modulus_GPa": 23.3}, "structure": {"cell": {"a": 7.516, "b": 7.693, "c": 10.283, "alpha": 84.52, "beta": 70.19, "gamma": 60.93}, "sites": [["Rb", "2i", 0.0671, 0.4479, 0.1738], ["Rb", "2i", 0.0682, 0.9398, 0.183], ["Rb", "2i", 0.2415, 0.2605, 0.496], ["Rb", "2i", 0.3897, 0.5725, 0.8655], ["Pb", "2i", 0.3043, 0.7103, 0.4707], ["Pb", "2i", 0.4051, 0.057, 0.8688], ["O", "2i", 0.0703, 0.2127, 0.9773], ["O", "2i", 0.1985, 0.594, 0.3519], ["O", "2i", 0.3399, 0.4868, 0.6272], ["O", "2i", 0.4953, 0.8067, 0.0089]], "relaxed_in": "r²SCAN+rVV10", "starting_structure": "a calculated one from the Materials Project"}, "ground_state": {"method": "r²SCAN+rVV10", "program": "dft", "energy_above_hull_meV_per_atom": 0, "band_gap_eV": 2.12, "band_gap_with_spin_orbit_eV": 2.11, "magnetic_order": "none"}, "notes_on_the_results": {"notes": ["With 2% less and more volume (steps of 0.02 in ln V), and the shape and atoms relaxed, the pressure changes by +0.49 and −0.44 GPa, which is a bulk modulus of 23.3 GPa. Each 1% of volume changes a by 0.15%, b by 0.38% and c by 0.38%, and the angles too.", "The r²SCAN+rVV10 gap changes by +2 meV when squeezed and by −3 meV when stretched, so dE/d ln V is −0.12 eV and dE/dP is 5.2 meV per GPa.", "The gap stays direct, so the least direct gap has nearly the same slope.", "A slope of under 1 eV in the volume is within the method's error, so even its sign is unsure.", "The remaining notes are on the crystal's structure and ground state.", "Learned potentials relaxed some other structures of this formula and put them higher, and DFT didn't calculate them, so one may still be lower."]}, "run_times": {"this_property": ["r²SCAN+rVV10 relaxation in a fixed cell, 11 runs (20 atoms, 90 k-points): from 17 s (1 step) to 74 s (4 steps) on 16 vCPUs (AMD EPYC), summing to 6.2 min.", "r²SCAN+rVV10 single point with band energies, 3 runs (20 atoms, 18 k-points, bands at 53 k-points): 9 to 15 s each on 16 vCPUs (AMD EPYC), summing to 34 s.", "Together these used 1.8 vCPU-hours."]}}